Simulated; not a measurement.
{"formula": "Sr5FeTi4O15", "space_group": "C2/m", "property": "refractive index and optical absorption", "method": {"name": "r²SCAN+U by independent particles, moved to HSE06's gap, without excitons, local fields, phonons or spin–orbit coupling", "program": "dft", "known_error": "We have no test on magnets, and in our tests on 54 other crystals with direct gaps over 1.2 eV, it missed the refractive index measured below the gap by 3% on average."}, "notes": ["The onsets share the error of HSE06's gap. In our tests on 44 magnetic insulators of 3d metals, HSE06 missed the measured gap, mostly an edge of absorption, by 0.7 eV on average, and was usually too wide.", "The remaining notes are on the crystal's structure and ground state.", "In our tests on oxides, the gap in r²SCAN with a U missed measured ones by 0.5 eV on average, and was about as often too wide as too narrow.", "r²SCAN+U can choose the wrong magnetic order, or give one to a crystal that really has none."], "caution": "Some of these results are doubtful; see the notes after them.", "values": {"refractive_index_at_long_wavelengths": 2.32, "electronic_permittivity": 5.38, "refractive_index_at_589_nm": 2.55, "refractive_index_at_589_nm_by_polarisation": {"at 31° from b": 2.45, "at 46° from c": 2.45, "at 21° from a": 2.74}, "birefringence_at_long_wavelengths": 0.135, "birefringence_at_589_nm": 0.299, "abbe_number": null, "onset_of_direct_absorption_at_1_per_μm_eV": 1.93, "onset_above_band_gap_eV": 0.16, "onset_of_direct_absorption_at_10_per_μm_eV": 2.58, "direct_absorption_at_589_nm_per_μm": 0.41, "efficiency_of_an_ideal_solar_cell_0.5_μm_thick_by_direct_absorption_percent": 17.7}, "structure": {"cell": {"a": 16.477, "b": 5.535, "c": 6.76, "beta": 105.37}, "sites": [["Sr", "2a", 0, 0, 0], ["Sr", "4i", 0.1983, 0, 0.7963], ["Sr", "4i", 0.4014, 0, 0.5997], ["Fe", "2c", 0, 0, 0.5], ["Ti", "4i", 0.2012, 0, 0.296], ["Ti", "4i", 0.4018, 0, 0.1021], ["O", "2b", 0, 0.5, 0], ["O", "4f", 0.25, 0.25, 0.5], ["O", "4i", 0.0949, 0, 0.4053], ["O", "4i", 0.297, 0, 0.1944], ["O", "8j", 0.0518, 0.2528, 0.703], ["O", "8j", 0.1486, 0.2497, 0.1041]], "relaxed_in": "r²SCAN+U (U = 2.5 eV on Fe and 1.4 eV on Ti)", "starting_structure": "a calculated one from the Alexandria database"}, "ground_state": {"method": "r²SCAN+U", "program": "dft", "energy_above_hull_meV_per_atom": 17, "magnetic_order": "antiferromagnetic"}, "notes_on_the_results": {"notes": ["Every transition is moved up by 1.06 eV, which makes the least direct gap 1.85 eV, as in HSE06. The band gap in HSE06 is 1.77 eV, and without phonons nothing is absorbed between the two.", "The transition across r²SCAN+U's least direct gap is forbidden or nearly so: its Kane energy 2|p|²/m is under 0.01 eV. No transition at that point up to 3.0 eV higher has a mean Kane energy of 1 eV.", "Some polarisation reaches 1 per μm at 1.90 eV, but from 2.02 to 2.22 eV none does, and only at 2.31 eV do they all. The first polarisation lies at 48° from b and the last at 24° from a, 88° apart. In between, the strongest absorption falls back to 0.47 per μm, at 2.05 eV.", "Up to 9 eV, the mean ε₂, smoothed, has peaks of 2.9 at 2.9 eV and 7.5 at 5.9 eV.", "Light of 589 nm lies above the direct gap, so the index there is the real part of a complex one, which we haven't tested and which can change fast with the wavelength. The mean index rises by 0.2229 from 656 to 486 nm, for an Abbe number of 7.0, which doesn't count, since the crystal absorbs at or near those wavelengths.", "Sunlight (AM1.5G) offers 20.5 mA/cm² above the band gap of 1.77 eV, of which a film 500 nm thick on a mirror, with no reflection at its front, absorbs 13.1 by direct transitions. With only the radiative loss of a perfect absorber with that gap, a film's efficiency would be 17.7%. That is as uncertain as the absorption near the edge.", "The shift exceeds the gap that it corrects, so the strength of the absorption near the edge is uncertain. Where that absorption is strong, the index is uncertain too, even at long wavelengths. In a magnet one shift for all transitions is crude, and those within an ion's own shell, which colour many such crystals, are missing.", "A weaker band lies below the main absorption, and the onset at 1 per μm may be either's."]}, "run_times": {"this_property": ["HSE06 single point with band energies (50 atoms, 18 k-points, bands at 10 k-points, spin-polarised): 2.2 min on 32 vCPUs (AMD EPYC).", "r²SCAN+U single point with independent-particle optics, 2 runs (50 atoms, 72 k-points, spin-polarised): 4.1 min (1 k-point for the optics, 162 empty bands) and 3.4 h (235 empty bands) on 16 vCPUs (AMD EPYC).", "Together these used 57 vCPU-hours."]}}